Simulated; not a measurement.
{"step": "Si(CH3)3* → Si(CH3)2* + CH3*", "face": "Co(0001)", "about": "Part of a network of reactions for the thermal atomic layer deposition of Co on itself. The slab was cut from the crystal at rev-vdW-DF2's lattice (a = 2.478, c = 4.003 Å), and is 6.0 Å thick, with its lowest 50% of atoms held. It's a magnet in rev-vdW-DF2, with up to 1.7 μB on an atom, and the learned potentials that proposed its structures take no spin. In rev-vdW-DF2's tests of this slab with Cl, CO and an adatom, a finer k-mesh than the energies' moved an energy of adsorption by up to 0.02 eV (1.2%), a wider cell (where the site was the same) by 0.01 eV (0.7%), and more held layers by 0.02 eV (0.9%), where the percentages are of those energies' mean size. r²SCAN+rVV10 makes the clean slab a stronger magnet than rev-vdW-DF2 does (1.80 μB an atom against 1.67), and can stand apart on it: counted from CH₄ and H₂, it puts a C atom 0.67 eV higher, against at most 0.13 on the pure metals without spin.", "method": "Plane-wave PAW DFT in our DFT code. rev-vdW-DF2 made the structures and vibrations, from starts that learned potentials proposed, and r²SCAN+rVV10, optB88-vdW and RPBE are single points on those structures. optB88-vdW is close kin to rev-vdW-DF2, so their agreement shows little, and RPBE has no dispersion, so it binds large fragments too weakly. A star marks what is adsorbed. Each fragment is alone in its cell on a clean face, where a film that grows is crowded and rough. Energies are electronic, with no zero-point energy unless they say so. The slab is Co64, with its lowest 32 atoms held, in a cell of 0.85 nm² by 22.5 Å, with a dipole correction. Its k-mesh is 2×2 shifted for structures and 3×3 shifted for energies, which are extrapolated from a Gaussian smearing of 0.2 eV. Each energy had a search for lower electronic states. rev-vdW-DF2's also tested for a magnet, and the other methods have spin only where it found one. Wavenumbers are with the slab held still, so by the reduced mass the stretch of a bond to one of its atoms is too low, by up to about half where that atom is much the lighter. Reactants and products are each at their lowest found, and apart, from runs that aren't among those timed here. Atoms count as bonded within 1.22 times the sum of their covalent radii plus 0.1 Å, and hollows of different stacking aren't told apart.", "search": "The learned potential PET-MAD began 18 scans and 40 guesses with the bonds half made, and refined the lowest, which it also tried at 24 other places. Another learned potential climbed from 32 copies of the lowest tops. DFT tried 2 of the lowest paths, and a lower one may exist. Moves between sites and conformers are taken to be faster than the step. One calculator jumped between all these structures, which is the likely cause of any warning on its trajectory's energy.", "known_errors": ["Against 15 barriers of small molecules on Ru, Rh, Ir and NiAl, derived from measurements (three are those of functionals that match molecular beams, one of them RPBE), the mean absolute error was 0.41 eV (46% of the mean size) in rev-vdW-DF2, 0.50 (55%) in r²SCAN+rVV10, 0.35 (39%) in optB88-vdW and 0.16 (18%) in RPBE. On average rev-vdW-DF2 put the 7 from the gas 0.56 eV (77%) too low, the 5 splittings on the surface 0.29 eV (31%) too low and the 3 recombinations 0.28 eV (22%) too high. In rev-vdW-DF2, 29 differences between them of over 0.2 eV (0.87 on average) were 58% off, and 86% had the right sign. So rev-vdW-DF2 missed our pass mark (0.2 eV and 25%, with differences under 50% off and 85% right in sign). RPBE met it. Trends between faces are barely tested. No measured case had a halogen, a precursor or a large ligand, or was on Mo or a silicide.", "A random 162 steps were searched again on PET-MAD alone, about three times as hard and from another seed. In rev-vdW-DF2 its top was over 0.1 eV lower (about 14% of a typical barrier) in 24, and that much higher in 11. Only 10 of the lower ones were converged saddles that lead to the products, and those were at most 0.5 eV lower.", "As a test of the program alone, VASP made r²SCAN+rVV10 single points on the same structures for 1099 steps of smaller fragments without spin. Its barriers differed from our DFT code's by a mean 0.004 eV (0.6% of their mean size), and by at most 0.03."], "outcome": "The top is a saddle that was converged on DFT's forces, with a negative curvature along its mode. DFT relaxations from its two sides gave the structures before and after it. Those could stop at 0.05 eV/Å, so either may be a shelf and no true minimum.", "top_above_the_reactants_eV": {"rev-vdW-DF2": 0.39, "r²SCAN+rVV10": 0.48, "optB88-vdW": 0.47, "RPBE": 0.61, "range": "0.22 eV, 45% of their mean size (0.09 eV without RPBE)"}, "reaction_energy_eV": {"rev-vdW-DF2": -0.15, "r²SCAN+rVV10": -0.07, "optB88-vdW": -0.03, "RPBE": 0.07, "range": "0.22 eV, of values near zero (0.12 eV without RPBE)", "signs": "differ, but only by RPBE's"}, "rates": {"about": "By transition-state theory, at kT/h over the highest in free energy of the top and the two sides, with no tunnelling, diffusion or count of equivalent paths. Where two fragments meet, a constant is per site, and is to be multiplied by both coverages. The adsorbate's atoms vibrate harmonically on a rigid slab, with imaginary modes and those under 50 cm⁻¹ raised to that, which understates the entropy of what is loosely bound.", "°C": [200, 300, 400], "forward": {"rev-vdW-DF2_zero_point_change_to_the_top_eV": -0.04, "rev-vdW-DF2_prefactor_over_the_top_at_300_°C_per_s": "6.7e+11", "log10_rate_constant_per_s": {"rev-vdW-DF2": [8.1, 8.8, 9.2], "r²SCAN+rVV10": [7.1, 7.9, 8.5], "optB88-vdW": [7.2, 8.0, 8.6], "RPBE": [5.8, 6.9, 7.6], "range": [2.3, 1.9, 1.6], "range_without_RPBE": [1.0, 0.9, 0.7]}}, "backward": {"rev-vdW-DF2_zero_point_change_to_the_top_eV": 0.04, "rev-vdW-DF2_prefactor_over_the_top_at_300_°C_per_s": "2.3e+12", "log10_rate_constant_per_s": {"rev-vdW-DF2": [6.2, 7.3, 8.0], "r²SCAN+rVV10": [6.0, 7.1, 7.9], "optB88-vdW": [6.7, 7.7, 8.3], "RPBE": [6.3, 7.4, 8.1], "range": [0.7, 0.6, 0.4], "range_without_RPBE": [0.7, 0.6, 0.4]}}}, "in_rev-vdW-DF2": {"apart": {"Si(CH3)3*": "Si to 3 Co", "CH3*": "C to 3 Co", "Si(CH3)2*": "Si to 3 Co"}, "along_the_path": {"before": {"eV_against_the_top_on_the_structures_mesh": -0.36, "parting_Si5–C10_Å": 1.91, "bonded": "Si to 3 Co"}, "top": {"eV_against_the_top_on_the_structures_mesh": 0.0, "parting_Si5–C10_Å": 2.22, "bonded": "Si to 3 Co; C to 1 Co"}, "after": {"eV_against_the_top_on_the_structures_mesh": -0.23, "parting_Si5–C10_Å": 3.15, "bonded": "Si to 3 Co; C to 3 Co"}}, "at_the_top": {"bonds_to_the_slab_Å": {"Si5–Co(s)": [2.27, 2.32, 2.81], "C10–Co(s)": [2.14]}, "own_bonds_Å": {"C1–Si5": 1.9, "Si5–C6": 1.9, "Si5–C10": 2.22}, "bader_charge_e": 0.07, "bader_charges_e": {"C1": -0.69, "Si5": 1.82, "C6": -0.7, "C10": -0.47}, "work_function_eV": {"clean": 5.21, "with_it": 4.34}, "d_band_centre_of_the_bonded_atoms_when_clean_eV": -1.39, "moment_of_the_cell_μB": {"clean": 106.89, "with_it": 105.81}, "largest_move_of_a_slab_atom_Å": 0.18, "wavenumbers_cm-1": "162i 40 89 121 133 158 179 195 213 224 259 316 371 604 631 649 667 716 737 767 829 1205 1220 1232 1337 1382 1385 1393 1395 1407 2659 2871 2905 2914 2970 2974 2990 2999 3005", "structure_Å": "C1 0.00 0.00 3.17; H2 -0.53 -0.95 3.36; H3 0.36 0.40 4.13; H4 -0.73 0.71 2.75; Si5 1.44 -0.34 1.99; C6 2.70 -1.29 3.05; H7 2.30 -2.30 3.23; H8 2.85 -0.80 4.02; H9 3.69 -1.41 2.57; C10 2.22 1.74 2.12; H11 3.12 2.38 1.93; H12 1.38 2.40 2.39; H13 2.56 1.27 3.07; Co(s) 1.97 0.92 0.17; Co(s) 3.19 -1.28 0.00; Co(s) 0.71 -1.30 0.01"}}, "run_times": ["a search for a fragment's poses with the learned potential PET-MAD (77 atoms): 677 s on 16 vCPUs (Intel Xeon).", "a search for a step's saddles with the learned potential PET-MAD (77 atoms): 1,988 s on 16 vCPUs (Intel Xeon).", "rev-vdW-DF2 search for a saddle and its ends in our DFT code, with the learned potential PET-MAD choosing the steps, 2 runs (77 atoms): 1,032 to 2,490 s each on 16 vCPUs (AMD EPYC, Intel Xeon).", "rev-vdW-DF2 relaxation of a slab in our DFT code (64 atoms): 82 s on 16 vCPUs (Intel Xeon).", "rev-vdW-DF2 single point on a slab in our DFT code, with a search for lower electronic states, 3 runs (64 to 77 atoms): 138 to 294 s each on 16 vCPUs (AMD EPYC, Intel Xeon).", "r²SCAN+rVV10 single point on a slab in our DFT code, with a search for lower electronic states, 2 runs (64 to 77 atoms): 241 to 1,094 s each on 16 vCPUs (AMD EPYC, Intel Xeon).", "optB88-vdW single point on a slab in our DFT code, with a search for lower electronic states, 2 runs (64 to 77 atoms): 228 to 277 s each on 16 vCPUs (Intel Xeon).", "RPBE single point on a slab in our DFT code, with a search for lower electronic states, 2 runs (64 to 77 atoms): 124 to 175 s each on 16 vCPUs (AMD EPYC).", "searches for saddles and their ends with a learned potential, and not DFT (77 atoms): 20 s on one shared H100.", "rev-vdW-DF2 force constants of an adsorbate by finite differences in our DFT code, 3 runs (77 atoms): 550 to 1,104 s each on 16 vCPUs (AMD EPYC, Intel Xeon)."]}